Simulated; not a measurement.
{"material": "amorphous SiO₂/largely crystalline HfO₂ with an oxide layer of 75% Ti and 25% Nb", "family": "dipole layers between amorphous silica and largely crystalline hafnia", "design": {"dopant": "Ti", "codopant": "Nb", "share": 25}, "added_cations_1e14_per_cm2": {"Nb": 1.81, "Ti": 5.44}, "method": "Learned potentials made this structure. NEP89 quenched the two films, and PET-MAD relaxed them, and then, with every mass set to 25 u, melted the middle of the stack at 5000 K, held it at 3200 K for 4.5 ps, cooled it to 1400 K in 9 ps and then to 100 K, and relaxed it. r²SCAN at 500 eV (PAW, Γ point, dipole correction) then relaxed it for up to 12 steps, towards 0.12 eV/Å. Atoms tagged 0 stayed where the potentials put them, and those tagged 2 moved as one body. The undoped stacks' and crystalline oxides' values were calculated beforehand in the DFT code, with the same PAW files. A threshold shift is the vacuum step of a blank, which is the same stack with a layer of HfO₂, less this stack's.", "check_against_measurements": "This method missed its check: for six elements, differences between mean shifts were 0.32 V off, where 0.25 was allowed and predicting no change gives 0.44. That supports a large change's direction, and not its size. The other quantities are unchecked. No measured shift was compared for Nb. Measured with Ti alone, in other stacks: about +0.25 V for 1 nm of its oxide (Maeng et al., Applied Physics Letters 96, 082905, 2010).", "limits": "There is no silicon channel, gate metal or fixed charge, and the layer was put at the interface by hand. The potentials have no explicit long-range electrostatics. PET-MAD's energies favour large dipoles more than r²SCAN's do, so it probably exaggerates differences between layers. The slab's free faces can set its gap. The melt's height is fixed by an assumed volume for each oxide, which the added thickness mostly repeats.", "note": "This is one small glass. Its step scatters from glass to glass by 0.6 to 1.2 V, depending on the layer, so only the mean of many is a prediction. A state's shares are as the DFT code divides it among the atoms, and another division would give other shares.", "zero_of_the_shifts": "The blank only adds HfO₂ to HfO₂, which should shift nothing, yet its vacuum step lies 0.26 ± 0.05 V from that of the stack with no layer, for an unknown cause. So the zero of these shifts is unsure by about that much, and those from the blank were mostly more negative than the measured ones. This layer's mean shift is negative from the blank and positive from the stack with no layer, so the calculation doesn't show which way it moves a threshold.", "threshold_shift_of_all_cells_V": {"mean": -0.107, "standard_error": 0.066, "cells": 125, "mean_from_the_stack_with_no_layer": 0.155}, "r2SCAN": {"vacuum_step_hafnia_less_silica_eV": -0.996, "slab_gap_eV": 2.978, "highest_filled_state_shares": {"O": 0.96, "Si": 0.0, "Hf": 0.04, "Ti": 0.0, "Nb": 0.0}, "lowest_empty_state_shares": {"O": 0.21, "Si": 0.0, "Hf": 0.04, "Ti": 0.69, "Nb": 0.06}, "threshold_shift_V": -0.387, "largest_force_left_eV_per_angstrom": 0.085, "dopants": {"Nb": {"effective_coordination_number": 4.97, "oxygen_bond_angstrom": 1.932, "share_of_its_oxygens_on_Si": 0.36, "share_of_its_oxygens_on_Hf": 0.73}, "Ti": {"effective_coordination_number": 4.04, "oxygen_bond_angstrom": 1.847, "share_of_its_oxygens_on_Si": 0.48, "share_of_its_oxygens_on_Hf": 0.48}}, "Si_O_Si_bridges": 38, "oxygens_on_one_Si": 20, "O_O_bonds": 0}, "structure_from_the_learned_potentials": {"cell_angstrom": [10.5, 10.5, 29.0], "elements": "O O O O O O O O Si O Si O O O Si O Si O O Si O Si O O Si Si Si O O O Si O O O Si O Si O O O Si O O O O O O O O Si Si Si Si O Si O O O O Si O O Si O Si O Si O O O Si Si Hf O O Hf Hf O O O O Hf O O O O O Hf O Hf O O O O Hf O O Hf O Hf O Hf O O O O O O Hf O O O O Hf Hf Hf O Hf O O Hf O O O Hf O Hf O O O Hf Hf O O Hf O Hf O O O Hf O Hf O Ti O Ti O Ti O Ti O O Ti Nb O Nb O O O O O O O O O O Ti O", "tags": "0010101011011011001010000001111001010101011010001010001011110011101010112121222212122121111211212112121222112222121121221121221221221121111212111111111111111111111111111", "positions_angstrom": [[5.346, 7.885, 5.474], [6.791, 5.822, 5.874], [9.28, 7.512, 9.944], [0.037, 2.566, 6.69], [5.844, 3.005, 11.269], [3.437, 4.273, 8.108], [7.854, 8.217, 11.974], [1.665, 0.792, 5.721], [3.71, 8.422, 11.531], [8.09, 2.09, 10.248], [1.586, 2.216, 6.484], [7.441, 4.692, 10.055], [0.701, 8.997, 12.761], [2.336, 8.826, 7.22], [7.568, 0.694, 9.544], [2.024, 3.222, 10.27], [7.77, 0.373, 6.322], [4.191, 5.452, 5.85], [9.194, 1.074, 13.667], [1.474, 7.513, 7.696], [4.187, 1.22, 11.917], [8.383, 5.905, 6.144], [7.542, 0.557, 7.918], [5.347, 9.317, 7.67], [9.937, 8.491, 5.934], [5.214, 8.133, 8.785], [2.143, 9.734, 5.859], [0.487, 6.296, 11.539], [2.852, 7.293, 12.358], [4.17, 8.058, 10.006], [1.661, 10.245, 12.364], [5.153, 6.782, 7.869], [8.458, 3.424, 8.009], [4.089, 8.513, 15.056], [2.932, 2.97, 8.924], [6.055, 0.547, 10.14], [5.375, 6.476, 6.272], [5.161, 0.324, 14.389], [8.534, 5.994, 7.769], [4.906, 8.888, 12.526], [9.028, 3.075, 6.511], [10.267, 0.817, 16.067], [10.014, 5.038, 9.519], [8.937, 9.77, 6.023], [1.276, 7.677, 15.268], [9.098, 7.178, 5.397], [3.725, 9.862, 5.418], [1.899, 6.135, 6.917], [8.462, 9.978, 10.101], [8.52, 4.809, 8.879], [8.03, 8.433, 10.379], [2.922, 4.879, 6.678], [5.168, 9.394, 6.041], [10.449, 7.977, 7.388], [9.037, 0.261, 15.081], [0.84, 8.941, 5.155], [6.691, 8.111, 9.526], [1.129, 1.096, 11.651], [6.681, 8.608, 14.476], [1.504, 2.683, 11.729], [6.382, 10.398, 5.608], [2.355, 1.893, 7.87], [5.212, 9.167, 14.115], [4.253, 2.205, 9.413], [5.438, 5.602, 17.432], [8.192, 1.866, 5.814], [5.068, 1.71, 10.68], [2.261, 3.598, 5.886], [1.356, 7.091, 9.26], [8.988, 4.465, 5.659], [0.026, 6.499, 10.014], [7.377, 3.366, 11.002], [3.874, 2.397, 23.42], [9.138, 3.949, 19.816], [2.585, 4.15, 23.79], [5.707, 8.7, 18.581], [1.209, 4.149, 22.32], [0.087, 9.4, 22.024], [7.866, 5.892, 21.83], [7.861, 9.394, 21.829], [4.078, 9.658, 19.437], [3.871, 9.397, 23.421], [6.894, 5.744, 18.069], [5.34, 5.898, 22.023], [5.025, 7.647, 23.842], [6.58, 4.11, 20.218], [2.613, 9.398, 21.838], [6.032, 1.609, 15.934], [2.005, 3.65, 16.328], [10.24, 5.888, 15.587], [4.863, 7.196, 17.489], [7.831, 7.646, 23.782], [9.067, 1.017, 19.858], [2.683, 9.634, 11.272], [1.208, 7.65, 22.322], [0.002, 9.508, 18.619], [2.58, 0.648, 23.792], [2.013, 9.406, 19.515], [1.386, 7.622, 20.1], [3.877, 5.897, 23.418], [7.578, 9.317, 18.38], [6.46, 4.149, 22.315], [6.32, 0.892, 20.142], [10.271, 7.65, 23.845], [5.027, 4.148, 23.843], [2.583, 7.65, 23.794], [8.649, 2.54, 17.663], [2.105, 6.068, 17.738], [9.119, 9.397, 23.413], [2.616, 5.901, 21.837], [0.089, 2.4, 22.024], [5.335, 9.4, 22.025], [1.318, 4.284, 19.683], [9.121, 2.398, 23.414], [3.052, 7.393, 16.278], [0.276, 9.046, 16.63], [5.023, 0.649, 23.845], [0.08, 2.358, 19.825], [7.83, 0.65, 23.778], [10.27, 0.648, 23.842], [0.503, 6.128, 18.892], [4.301, 4.692, 18.117], [7.832, 4.151, 23.791], [6.497, 7.563, 20.115], [6.452, 0.649, 22.313], [7.863, 2.406, 21.83], [8.868, 9.319, 19.767], [0.092, 5.9, 22.029], [10.274, 4.147, 23.844], [1.292, 0.678, 20.235], [1.206, 0.649, 22.32], [9.121, 5.896, 23.416], [4.187, 2.671, 14.977], [9.276, 7.173, 19.694], [6.455, 7.649, 22.312], [2.211, 8.958, 17.463], [4.753, 1.115, 18.892], [7.09, 2.996, 14.91], [6.785, 6.034, 13.33], [2.615, 2.395, 21.838], [7.793, 5.762, 19.789], [5.337, 2.4, 22.025], [7.526, 2.481, 19.481], [6.088, 2.34, 17.912], [2.719, 4.182, 14.767], [5.68, 5.101, 15.93], [9.342, 2.859, 13.352], [8.261, 5.779, 15.484], [6.956, 4.823, 14.728], [3.281, 2.396, 18.739], [2.619, 3.962, 18.16], [8.007, 3.683, 12.454], [2.519, 3.008, 13.016], [3.729, 1.458, 13.642], [1.069, 7.102, 13.098], [3.45, 5.69, 15.233], [10.156, 2.806, 16.741], [2.376, 0.255, 13.764], [1.241, 5.372, 14.126], [0.861, 2.229, 18.037], [10.252, 4.7, 17.323], [5.253, 10.486, 17.333], [9.935, 3.628, 14.929], [10.188, 7.22, 17.188], [9.691, 6.923, 13.788], [7.625, 0.54, 15.768], [9.379, 9.189, 15.14], [7.838, 7.468, 13.601], [0.095, 3.341, 12.16]]}, "structure_after_r2SCAN": {"cell_angstrom": [10.5, 10.5, 29.0], "elements": "O O O O O O O O Si O Si O O O Si O Si O O Si O Si O O Si Si Si O O O Si O O O Si O Si O O O Si O O O O O O O O Si Si Si Si O Si O O O O Si O O Si O Si O Si O O O Si Si Hf O O Hf Hf O O O O Hf O O O O O Hf O Hf O O O O Hf O O Hf O Hf O Hf O O O O O O Hf O O O O Hf Hf Hf O Hf O O Hf O O O Hf O Hf O O O Hf Hf O O Hf O Hf O O O Hf O Hf O Ti O Ti O Ti O Ti O O Ti Nb O Nb O O O O O O O O O O Ti O", "tags": "0010101011011011001010000001111001010101011010001010001011110011101010112121222212122121111211212112121222112222121121221121221221221121111212111111111111111111111111111", "positions_angstrom": [[5.346, 7.885, 5.474], [6.791, 5.822, 5.874], [9.271, 7.513, 9.949], [0.037, 2.566, 6.69], [5.827, 2.986, 11.268], [3.437, 4.273, 8.108], [7.822, 8.209, 11.97], [1.665, 0.792, 5.721], [3.689, 8.423, 11.49], [8.071, 2.1, 10.243], [1.586, 2.216, 6.484], [7.395, 4.7, 10.009], [0.666, 8.996, 12.681], [2.336, 8.826, 7.22], [7.563, 0.692, 9.541], [2.017, 3.227, 10.252], [7.77, 0.373, 6.322], [4.191, 5.452, 5.85], [9.12, 1.072, 13.542], [1.474, 7.513, 7.696], [4.142, 1.21, 11.867], [8.383, 5.905, 6.144], [7.542, 0.557, 7.918], [5.347, 9.317, 7.67], [9.937, 8.491, 5.934], [5.214, 8.133, 8.785], [2.143, 9.734, 5.859], [0.49, 6.268, 11.517], [2.833, 7.296, 12.315], [4.142, 8.049, 9.972], [1.629, 10.246, 12.304], [5.153, 6.782, 7.869], [8.458, 3.424, 8.009], [4.024, 8.555, 14.962], [2.932, 2.97, 8.924], [6.049, 0.539, 10.13], [5.375, 6.476, 6.272], [5.143, 0.329, 14.296], [8.534, 5.994, 7.769], [4.902, 8.887, 12.46], [9.028, 3.075, 6.511], [10.224, 0.853, 15.925], [10.005, 5.036, 9.519], [8.937, 9.77, 6.023], [1.221, 7.678, 15.177], [9.098, 7.178, 5.397], [3.725, 9.862, 5.418], [1.899, 6.135, 6.917], [8.456, 9.981, 10.11], [8.52, 4.809, 8.879], [8.02, 8.436, 10.385], [2.922, 4.879, 6.678], [5.168, 9.394, 6.041], [10.449, 7.977, 7.388], [8.989, 0.27, 14.964], [0.84, 8.941, 5.155], [6.683, 8.117, 9.531], [1.095, 1.091, 11.586], [6.632, 8.582, 14.45], [1.458, 2.678, 11.686], [6.382, 10.398, 5.608], [2.355, 1.893, 7.87], [5.187, 9.174, 14.048], [4.264, 2.215, 9.386], [5.405, 5.642, 17.325], [8.192, 1.866, 5.814], [5.056, 1.699, 10.657], [2.261, 3.598, 5.886], [1.345, 7.095, 9.256], [8.988, 4.465, 5.659], [0.016, 6.501, 10.004], [7.342, 3.385, 10.965], [3.747, 2.471, 23.285], [9.046, 4.04, 19.693], [2.458, 4.224, 23.655], [5.633, 8.752, 18.452], [1.082, 4.222, 22.186], [-0.041, 9.473, 21.889], [7.739, 5.966, 21.695], [7.734, 9.468, 21.694], [4.001, 9.726, 19.286], [3.744, 9.471, 23.286], [6.874, 5.797, 17.92], [5.212, 5.972, 21.888], [4.898, 7.721, 23.707], [6.484, 4.185, 20.08], [2.485, 9.471, 21.703], [5.994, 1.622, 15.818], [2.032, 3.702, 16.26], [10.166, 5.899, 15.489], [4.83, 7.232, 17.344], [7.703, 7.72, 23.647], [8.981, 1.078, 19.766], [2.667, 9.637, 11.228], [1.081, 7.724, 22.187], [-0.082, 9.567, 18.501], [2.453, 0.721, 23.657], [1.931, 9.474, 19.396], [1.307, 7.693, 19.97], [3.749, 5.971, 23.283], [7.497, 9.389, 18.282], [6.333, 4.222, 22.18], [6.217, 0.967, 20.013], [10.144, 7.724, 23.711], [4.9, 4.221, 23.708], [2.455, 7.724, 23.659], [8.62, 2.565, 17.582], [2.044, 6.132, 17.658], [8.992, 9.471, 23.278], [2.489, 5.975, 21.702], [-0.038, 2.473, 21.889], [5.208, 9.473, 21.89], [1.233, 4.338, 19.586], [8.994, 2.472, 23.279], [2.998, 7.44, 16.192], [0.209, 9.063, 16.538], [4.895, 0.722, 23.71], [0.003, 2.419, 19.692], [7.702, 0.724, 23.643], [10.142, 0.722, 23.707], [0.427, 6.187, 18.793], [4.264, 4.786, 18.073], [7.705, 4.224, 23.656], [6.391, 7.618, 19.979], [6.325, 0.723, 22.178], [7.736, 2.48, 21.695], [8.786, 9.398, 19.663], [-0.035, 5.974, 21.894], [10.147, 4.22, 23.709], [1.188, 0.738, 20.107], [1.079, 0.722, 22.185], [8.994, 5.97, 23.281], [4.184, 2.678, 14.892], [9.199, 7.245, 19.583], [6.328, 7.723, 22.177], [2.136, 9.009, 17.346], [4.689, 1.172, 18.739], [7.089, 2.992, 14.768], [6.667, 6.035, 13.238], [2.487, 2.469, 21.704], [7.718, 5.828, 19.668], [5.21, 2.473, 21.89], [7.444, 2.557, 19.374], [6.03, 2.391, 17.778], [2.707, 4.232, 14.689], [5.623, 5.043, 15.854], [9.276, 2.864, 13.277], [8.176, 5.824, 15.329], [6.877, 4.806, 14.611], [3.227, 2.47, 18.652], [2.589, 4.049, 18.092], [7.978, 3.765, 12.395], [2.471, 2.996, 12.965], [3.681, 1.458, 13.588], [1.049, 7.12, 13.058], [3.43, 5.75, 15.137], [10.113, 2.812, 16.632], [2.32, 0.257, 13.714], [1.206, 5.364, 14.084], [0.818, 2.248, 17.919], [10.24, 4.703, 17.202], [5.194, 10.538, 17.182], [9.882, 3.645, 14.831], [10.1, 7.24, 17.083], [9.662, 6.922, 13.695], [7.593, 0.559, 15.679], [9.334, 9.201, 15.03], [7.778, 7.416, 13.581], [0.044, 3.33, 12.092]]}, "run_times": ["melt and quench of 2 cells with the learned potential PET-MAD, 64 runs (169 atoms): 2,472 to 5,498 s each on 4 vCPUs (AMD EPYC, Intel Xeon).", "r²SCAN relaxation, 127 runs (169 atoms): 113 to 826 s each on 16 vCPUs (AMD EPYC, Intel Xeon).", "HSE06 single point, 4 runs (169 atoms): 507 to 950 s each on 16 vCPUs (AMD EPYC, Intel Xeon)."]}